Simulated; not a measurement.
{"formula": "BaCaAg2In2", "space_group": "P-3m1", "property": "electric field gradients and quadrupole couplings", "method": {"name": "r²SCAN", "program": "dft", "known_error": "In our tests on 74 crystals, 83 quadrupole couplings of various elements lay typically 10% from the measured ones, and within 25% four times in five, though small ones can be far off."}, "notes": ["The gradients are for atoms at rest. Vzz is the tensor's principal value of largest size. A coupling is the size of eQVzz/h, for the isotope's tabulated quadrupole moment Q (Stone, IAEA, INDC(NDS)-0833, 2021).", "Spin–orbit coupling is left out, which can move the gradients at and beside In. In our tests it moved some heavy elements' by next to nothing, and Bi's in Bi₂Se₃ by over half."], "caution": "Some of these results are doubtful; see the notes after them.", "values": {"sites": {"Ba": {"Vzz_1e21_V_per_m2": -5.83, "asymmetry": 0.0, "isotope": "137Ba", "quadrupole_coupling_size_MHz": 33.3, "highest_NQR_line_MHz": 16.6}, "Ca": {"Vzz_1e21_V_per_m2": 1.36, "asymmetry": 0.0, "isotope": "43Ca", "quadrupole_coupling_size_MHz": 1.34, "highest_NQR_line_MHz": 0.287}, "Ag": {"Vzz_1e21_V_per_m2": 6.08, "asymmetry": 0.0}, "In": {"Vzz_1e21_V_per_m2": 13.2, "asymmetry": 0.0, "Vzz_axis": "along c (towards a neighbouring Ag)", "isotope": "115In", "quadrupole_coupling_size_MHz": 247, "highest_NQR_line_MHz": 41.1}}}, "structure": {"cell": {"a": 4.939, "c": 8.115}, "sites": [["Ba", "1a", 0, 0, 0], ["Ca", "1b", 0, 0, 0.5], ["Ag", "2d", "1/3", "2/3", 0.3136], ["In", "2d", "1/3", "2/3", 0.6975]], "relaxed_in": "r²SCAN", "starting_structure": "a calculated one from the Alexandria database"}, "ground_state": {"method": "r²SCAN", "program": "dft", "energy_above_hull_meV_per_atom": 38, "magnetic_order": "none"}, "notes_on_the_results": {"notes": ["By Löwdin's projections, In's p orbital along the axis of Vzz holds 0.75 electrons, and the two across it 0.91 each on average. These counts move charge from anions to cations, so they compare only between sites with like neighbours, and to about 0.03 electron. In our tests an imbalance of under 0.2 electron followed the gradient poorly.", "At Ba, Ca and Ag, a coarser mesh of k-points may change the gradient by up to a quarter, or by 0.04 × 10²¹ V/m² where it is small."]}, "run_times": {"this_property": ["r²SCAN single point with electric field gradients (6 atoms, 2,890 k-points): 14 s on 16 vCPUs (AMD EPYC).", "r²SCAN single point with electric field gradients (6 atoms, 1,352 k-points): 19 s on 4 vCPUs (AMD EPYC).", "r²SCAN single point (6 atoms, 600 k-points): 17 s on 4 vCPUs (AMD EPYC).", "Together these used 6.1 vCPU-minutes."]}}